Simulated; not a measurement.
{"formula": "Cu2Au5Ga", "space_group": "I4/mmm", "property": "band gap", "method": {"name": "HSE06, without phonons or spin–orbit coupling", "program": "dft", "known_error": "In our tests HSE06 closed several narrow gaps, of up to 0.3 eV, and an optical one of 0.75 eV. A zero can also be false where the real crystal has a lower symmetry."}, "structure": {"cell": {"a": 5.729, "c": 7.748}, "sites": [["Cu", "4c", 0, 0.5, 0], ["Au", "2a", 0, 0, 0], ["Au", "8f", 0.25, 0.25, 0.25], ["Ga", "2b", 0, 0, 0.5]], "relaxed_in": "r²SCAN", "starting_structure": "a calculated one from the Alexandria database"}, "values": {"band_gap_eV": 0.0, "band_gap_with_spin_orbit_eV": null}, "ground_state": {"method": "r²SCAN", "program": "dft", "energy_above_hull_meV_per_atom": 49, "band_gap_eV": 0.0, "band_gap_with_spin_orbit_eV": 0.0, "magnetic_order": "none"}, "notes_on_the_results": {"notes": ["HSE06 with spin–orbit coupling wasn't run, since so plain a metal would have no gap with it either."]}, "run_times": {"this_property": ["HSE06 single point with band energies (8 atoms, 5×5×5 k-mesh, bands at 13 k-points): 22 s on 16 vCPUs (AMD EPYC)."]}}